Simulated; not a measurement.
{"formula": "Gd2W2O7", "space_group": "I4_1/a", "property": "effective masses", "method": {"name": "r²SCAN+U without spin–orbit coupling or phonons, as the bare bands' conductivity masses, averaged over each edge's carriers at 300 K", "program": "The DFT code and BoltzTraP2 26.3.1", "known_error": "We have no test on magnets, whose masses depend strongly on the functional and the U."}, "notes": ["A carrier's mass is the harmonic mean over directions.", "The distance to the next band is the least at one k-point, among the states within 0.1 eV of the edge.", "A density-of-states mass is that of one band with both spins which would hold as many carriers.", "Spin–orbit coupling on its heavy atoms can change the masses markedly.", "The moments are held in their order, which a real crystal may have lost at 300 K. Another order, even of nearly the same energy, can halve or double a heavy mass.", "These masses can depend strongly on the U, and with the same U two codes differed by a quarter in one of our tests. Real carriers in such a crystal may hop as small polarons, which are left out.", "Coordinates of k are in the reciprocal axes of the conventional cell.", "The remaining notes are on the crystal's structure and ground state.", "The gap in r²SCAN+U may be too narrow, but a U on Mo or W can also open a gap in a crystal that is really a metal.", "The magnetic orders were compared without spin–orbit coupling, which is strong on W, and can change which is lowest.", "r²SCAN+U can choose the wrong magnetic order, or give one to a crystal that really has none.", "With a U, an order of the d orbitals can distort a crystal far more than it really does."], "caution": "The crystal's structure or ground state is in some doubt; see the notes after the results.", "structure": {"origin_choice": 2, "cell": {"a": 7.36, "c": 10.382}, "sites": [["Gd", "8c", 0, 0, 0], ["W", "8d", 0, 0, 0.5], ["O", "4a", 0, 0.25, 0.125], ["O", "8e", 0, 0.25, 0.4142], ["O", "16f", 0.209, 0.0348, 0.6332]], "relaxed_in": "r²SCAN+U (U = 3 eV on W)", "starting_structure": "a guess, made by putting other elements into another crystal's structure, and relaxing or resizing it with learned potentials"}, "values": {"electron_mass_mₑ": 1.7, "electron_masses_by_direction_mₑ": {"in the ab plane": 1.5, "along c": 2.3}, "electron_density_of_states_mass_mₑ": 1.0, "effective_density_of_conduction_states_at_300_K_per_cm3": 2.6e+19, "conduction_bottom_at": "Γ", "distance_to_the_next_conduction_band_of_its_spin_eV": 0.42, "distance_to_the_conduction_bottom_of_the_other_spin_eV": 0.97, "hole_mass_mₑ": 1.9, "hole_masses_by_direction_mₑ": {"in the ab plane": 1.5, "along c": 4.7}, "hole_density_of_states_mass_mₑ": 3.7, "effective_density_of_valence_states_at_300_K_per_cm3": 1.8e+20, "valence_top_at": "near k = (0.67, 0.25, 0)", "distance_to_the_next_valence_band_of_its_spin_eV": 0.04, "distance_to_the_valence_top_of_the_other_spin_eV": 2.8}, "ground_state": {"method": "r²SCAN+U", "program": "dft", "energy_above_hull_meV_per_atom": 39, "magnetic_order": "ferromagnetic", "kind_of_order_is_decided_in_this_method": false}, "notes_on_the_results": {"notes": ["The remaining notes are on the crystal's structure and ground state.", "The crystal's relaxation began in space group Fd-3m with 22 atoms in the primitive cell, and didn't keep that symmetry.", "The lowest calculated mixture of competing phases rests on the fitted energy of W, with which that metal's compounds are usually off by 0.1 eV for each of its atoms, and seldom by over 0.3. Alloys and other metal-rich compounds of W are left out in r²SCAN+U, and one of them might lower the mixture.", "The magnetic order is undecided, since the lowest states are too close to rank with confidence."]}, "run_times": {"this_property": ["r²SCAN+U single point with band energies, 7 runs (22 atoms, 128 k-points, spin-polarised): from 15 s (bands at 1 k-point) to 90 s (bands at 320 k-points) on 16 vCPUs (AMD EPYC), summing to 5.5 min.", "BoltzTraP2, band interpolation and Boltzmann transport (22 atoms, 4 bands, 523 irreducible k-points): 15 s on 4 vCPUs (AMD EPYC).", "Together these used 89 vCPU-minutes."]}}